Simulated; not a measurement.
{"material": "amorphous As₄₂S₅₈", "family": "infrared chalcogenide glasses", "design": {"base": "As", "second": "S", "second_percent": 58, "third": null, "third_percent": 0, "fourth": null, "fourth_percent": 0}, "nominal_atomic_percent": {"As": 42.0, "S": 58.0}, "method": "One cell of this glass, which learned potentials quenched from the melt and DFT then relaxed. One cell's values scatter about the glass's. The melts were cooled under a load, which was chosen to bring six trial glasses near their measured densities. So fast a quench leaves more disorder than a real glass has, and the composition may really crystallise or unmix. VASP then calculated the cells in r²SCAN+rVV10 at one k-point, without spin. A cell counts as relaxed if no force is over 0.15 eV/Å. A learned potential proposes how the ions follow a strain or a field, and directions in which it slides are pinned. That can leave one cell's modulus a fifth too high. The moduli are Voigt's averages, an upper bound. Neighbours are counted within 0.4 Å of the sum of their covalent radii but not across four-membered rings, and their means are over the atoms. The mean bond length averages each kind of bond's median. The formation energy is from the elements' crystals and molecules, whose runs had their own cutoff and k-meshes, with no correction. The electrons' responses are plain r²SCAN's. The spectrum is of independent electrons on a finer mesh, with the empty bands raised by HSE06's shift. Tauc's line is fitted where α is 100,000 to 400,000 per cm. The index is at 1550 nm, from that spectrum alone. The index leaves out the defects' absorption, below the Tauc gap or under 0.25 eV in r²SCAN. A nearly gapless cell's index can be a fifth from the others'.", "check_against_measurements": {"summary": "Against measurements on chalcogenide films and glasses, this method's mean error, and its root-mean-square error in a change, were: density 3% low and 4% (32 cases, and 1 with no value); Young's modulus 14% low and 20% (32 cases); index 7% high and 11% (18 cases); dielectric constant κ 4% high and 24% (8 cases, and 2 with no value); Tauc gap 22% low and 29% (27 cases). Over amorphous materials of all sorts, they were 1% high and 2% for 50 bond lengths, and 1% high and 13% for 53 coordination numbers. Between like materials the Tauc gap did no better than predicting no change. There were too few cases to judge dielectric constant κ. No formation energy or thermal conductivity was compared.", "properties": {"density": {"bar": "met", "least_change_taken_as_resolved": "10%"}, "Young's modulus": {"bar": "missed, with an error in a change of 20%, against a bar of 13% and 44% for predicting no change", "least_change_taken_as_resolved": "22%"}, "refractive index": {"bar": "missed, with an error in a change of 11%, against a bar of 3.5% and 22% for predicting no change", "least_change_taken_as_resolved": "13%"}, "mean bond length": {"bar": "missed, with an error in a change of 2.7% among films, against a bar of 2% and 22% for predicting no change", "least_change_taken_as_resolved": "4%"}, "mean coordination number": {"bar": "missed, with an error in a change of 13% (15% among films), against a bar of 10% and 69% for predicting no change", "least_change_taken_as_resolved": "17%"}}, "failed": {"Tauc gap, between like materials": "an error in a change of 29%, against a bar of 9% and 24% for predicting no change"}}, "atoms_in_the_cell": {"As": 42, "S": 58}, "density_g_per_cm3": 3.132, "youngs_modulus_gpa": 12.808, "mean_coordination": 2.42, "mean_bond_length_angstrom": 2.294, "formation_energy_ev_per_atom": -0.068, "static_dielectric_constant": 8.447, "refractive_index": 2.462, "tauc_gap_ev": 2.17, "bulk_modulus_gpa": 11.249, "shear_modulus_gpa": 4.888, "electronic_dielectric_constant": 5.818, "hse06_gap_between_levels_at_gamma_ev": 2.109, "failures": [], "structure_from_the_learned_potential": {"cubic_cell_side_angstrom": 13.826, "positions_angstrom": {"As": [[3.402, 2.039, 8.762], [6.785, 8.987, 11.555], [13.044, 4.321, 12.026], [12.757, 0.602, 7.829], [13.099, 0.197, 0.666], [9.301, 12.073, 11.094], [4.612, 7.547, 0.848], [9.078, 7.831, 0.045], [13.017, 12.992, 11.026], [2.907, 5.501, 8.24], [5.224, 4.412, 12.763], [7.307, 5.087, 3.135], [0.164, 10.267, 3.081], [11.454, 2.891, 1.505], [1.587, 6.361, 11.209], [0.373, 5.894, 3.42], [1.123, 0.31, 6.636], [11.958, 11.201, 7.904], [5.109, 0.334, 0.716], [12.089, 7.555, 12.96], [2.764, 4.537, 1.505], [6.069, 5.199, 7.744], [0.074, 7.89, 5.89], [7.548, 11.268, 9.517], [6.2, 0.646, 9.151], [9.398, 9.367, 6.325], [12.51, 3.719, 7.317], [0.9, 2.366, 3.95], [7.819, 12.297, 1.599], [4.63, 10.551, 5.433], [7.749, 13.782, 12.003], [8.694, 4.319, 0.146], [4.883, 8.428, 8.623], [9.574, 4.5, 5.119], [6.062, 8.017, 4.185], [0.428, 9.87, 10.221], [3.108, 12.238, 2.657], [1.189, 9.323, 13.538], [2.311, 11.419, 10.947], [9.233, 1.559, 10.689], [10.258, 12.109, 4.91], [5.567, 1.002, 3.145]], "S": [[12.575, 7.33, 4.105], [8.149, 3.249, 2.08], [3.904, 13.723, 4.198], [11.711, 13.745, 12.702], [11.729, 1.848, 6.248], [10.109, 7.102, 11.959], [4.703, 10.48, 7.721], [6.776, 10.061, 4.829], [4.551, 3.321, 0.823], [6.355, 7.403, 7.22], [5.156, 1.596, 7.38], [2.253, 0.098, 8.577], [10.169, 9.949, 4.235], [4.222, 4.829, 6.499], [1.065, 9.799, 5.083], [1.153, 12.957, 12.136], [8.119, 9.076, 9.705], [1.822, 9.198, 1.893], [3.88, 6.233, 2.552], [8.464, 0.251, 0.284], [5.894, 11.006, 11.074], [0.375, 10.853, 8.161], [10.551, 4.444, 8.324], [9.956, 13.585, 9.508], [12.544, 5.516, 0.104], [3.104, 10.127, 12.617], [7.205, 3.372, 12.498], [1.548, 6.238, 5.3], [13.094, 3.974, 3.967], [4.55, 1.314, 10.591], [1.546, 4.234, 11.974], [7.413, 13.543, 3.451], [11.369, 9.046, 7.438], [2.928, 13.747, 0.978], [13.168, 2.488, 9.092], [8.224, 9.812, 13.13], [13.215, 6.158, 10.587], [11.044, 8.554, 0.92], [1.479, 2.5, 6.16], [5.727, 11.995, 0.889], [6.148, 8.71, 1.981], [0.888, 12.429, 3.16], [2.773, 7.76, 8.014], [9.945, 5.828, 6.925], [12.336, 12.154, 5.84], [9.262, 6.207, 3.664], [7.703, 2.3, 9.192], [11.427, 0.671, 2.135], [6.213, 6.232, 13.685], [10.297, 2.85, 13.349], [9.056, 11.6, 6.785], [2.825, 3.505, 3.531], [13.518, 2.471, 0.557], [7.315, 4.052, 5.165], [12.489, 10.757, 11.248], [1.627, 7.1, 13.378], [3.941, 8.521, 4.746], [4.718, 5.382, 9.627]]}}, "structure_relaxed_by_dft": {"cubic_cell_side_angstrom": 13.846, "positions_angstrom": {"As": [[3.485, 2.102, 8.798], [6.285, 9.278, 12.352], [13.038, 4.571, 11.886], [12.777, 0.569, 7.83], [13.199, 0.345, 0.635], [9.43, 11.491, 11.484], [4.646, 7.506, 0.792], [9.211, 7.998, 13.667], [13.026, 12.984, 11.034], [2.884, 5.535, 8.093], [5.264, 4.391, 12.733], [7.324, 5.083, 3.145], [0.267, 10.279, 2.982], [11.51, 3.011, 1.389], [1.608, 6.601, 11.193], [0.389, 5.821, 3.335], [1.18, 0.302, 6.686], [11.969, 11.154, 7.774], [5.173, 0.333, 0.724], [12.25, 7.825, 12.958], [2.759, 4.521, 1.462], [6.098, 5.434, 7.844], [0.108, 7.85, 5.795], [7.798, 10.365, 9.854], [6.147, 0.448, 9.238], [9.387, 9.374, 6.21], [12.514, 3.717, 7.351], [0.934, 2.348, 3.995], [7.777, 12.285, 1.864], [4.472, 10.641, 5.356], [7.829, 13.314, 12.198], [8.674, 4.241, 0.082], [4.641, 8.568, 8.608], [9.591, 4.543, 5.136], [6.039, 8.086, 4.206], [0.548, 9.945, 10.036], [3.1, 12.402, 2.715], [1.27, 9.466, 13.565], [2.366, 11.541, 10.876], [9.359, 0.979, 10.832], [10.209, 12.162, 4.89], [5.541, 1.144, 3.156]], "S": [[12.64, 7.32, 4.001], [8.218, 3.25, 2.086], [3.785, 0.17, 4.191], [11.745, 13.635, 12.79], [11.86, 1.834, 6.19], [10.362, 7.701, 11.723], [4.507, 10.608, 7.668], [6.651, 10.192, 4.783], [4.581, 3.325, 0.792], [6.309, 7.667, 7.334], [5.287, 1.622, 7.486], [2.297, 0.161, 8.648], [10.151, 10.007, 4.147], [4.371, 4.946, 6.461], [1.033, 9.839, 5.041], [1.121, 12.849, 12.212], [7.452, 8.253, 10.711], [2.044, 9.371, 1.847], [3.901, 6.221, 2.495], [8.544, 0.067, 0.411], [5.89, 11.003, 10.935], [0.4, 10.922, 7.981], [10.493, 4.336, 8.301], [10.096, 12.992, 9.758], [12.456, 5.66, 13.802], [3.145, 10.156, 12.501], [7.193, 3.231, 12.498], [1.603, 6.24, 5.179], [13.124, 3.923, 3.97], [4.589, 1.408, 10.664], [1.513, 4.438, 11.879], [7.296, 13.647, 3.622], [11.373, 8.996, 7.285], [2.982, 13.784, 0.918], [13.197, 2.446, 9.089], [8.196, 10.066, 13.432], [13.253, 6.492, 10.554], [11.058, 8.693, 0.901], [1.512, 2.498, 6.214], [5.717, 11.982, 1.051], [6.124, 8.716, 1.976], [0.871, 12.484, 3.156], [2.639, 7.785, 7.801], [9.947, 5.812, 6.976], [12.328, 12.198, 5.754], [9.251, 6.255, 3.687], [7.887, 1.835, 9.317], [11.581, 0.817, 2.138], [6.305, 6.192, 13.687], [10.29, 2.79, 13.299], [9.099, 11.583, 6.786], [2.793, 3.61, 3.546], [13.536, 2.636, 0.369], [7.326, 4.067, 5.182], [12.587, 10.697, 11.08], [1.603, 7.215, 13.392], [3.886, 8.583, 4.688], [4.612, 5.572, 9.597]]}}, "run_times": ["melt and quench on a learned NEP in LAMMPS, and an anneal on PET-MAD-S 1.6, 6 runs (100 atoms): 1,197 to 1,310 s each on 4 vCPUs (AMD EPYC).", "r²SCAN+rVV10 relaxation in VASP, 6 runs (100 atoms): 362 to 1,399 s each on 16 vCPUs (AMD EPYC).", "r²SCAN response to a field in VASP, 3 runs (100 atoms): 997 to 2,567 s each on 16 vCPUs (AMD EPYC, Intel Xeon).", "r²SCAN+rVV10 force constants in VASP, 3 runs (100 atoms): 519 to 816 s each on 16 vCPUs (AMD EPYC, Intel Xeon).", "r²SCAN+rVV10 elastic constants in VASP, 5 runs (100 atoms): 612 to 1,649 s each on 16 vCPUs (AMD EPYC, Intel Xeon).", "HSE06 levels in VASP, 4 runs (100 atoms): 200 to 264 s each on 16 vCPUs (AMD EPYC).", "r²SCAN optical spectrum in VASP, 4 runs (100 atoms): 609 to 821 s each on 16 vCPUs (AMD EPYC).", "r²SCAN response to a field in VASP, with no result: 67 s on 16 vCPUs (Intel Xeon).", "r²SCAN+rVV10 elastic constants in VASP, with no result: 1,173 s on 16 vCPUs (AMD EPYC)."]}